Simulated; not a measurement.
{"formula": "Nb2FeSi2", "space_group": "C2/m", "property": "Bader charges", "method": {"name": "r²SCAN, with Bader's analysis of the density", "program": "our DFT code", "known_error": "In our tests on over 100 crystals, our DFT code's and VASP's mean charges of an element differed by 0.01 e in the median, and by about 0.3 e at most, in perchlorates, where our DFT code's match a calculation with all the electrons."}, "notes": ["Sites are numbered by element in the order of the structure's list, and are given only where an element's atoms differ by 0.05 e or more.", "A Bader charge is not an oxidation state: in a salt it's usually smaller, and in an alloy it also counts how the atoms share the space.", "Our own script averages the atoms' charges, and gives any maximum of the density on a bond between two like atoms of a non-metal or metalloid to those atoms.", "Electrons between the atoms, as in an electride, count as an atom's unless the density has a maximum there.", "The remaining notes are on the crystal's structure and ground state.", "r²SCAN puts the magnetic metals Cr, Fe and Co too low in energy beside many of their compounds, so one that has been made can seem unstable, most of all where that element is among its competing phases.", "r²SCAN can give a metal moments that are too large, or that the real one lacks, and can choose the wrong order."], "caution": "The crystal's structure or ground state is in some doubt; see the notes after the results.", "values": {"mean_charges_e": {"Nb": 1.04, "Fe": -0.61, "Si": -0.74}, "charges_of_unlike_sites_e": {"Nb1": 1.11, "Nb2": 0.97, "Si1": -0.42, "Si2": -1.05}, "mean_basin_volumes_Å3": {"Nb": 14.5, "Fe": 12.4, "Si": 15.0}}, "structure": {"cell": {"a": 9.621, "b": 3.734, "c": 9.093, "beta": 118.86}, "sites": [["Nb", "4i", 0.0075, 0, 0.1759], ["Nb", "4i", 0.1892, 0, 0.6008], ["Fe", "4i", 0.2798, 0, 0.126], ["Si", "4i", 0.3566, 0, 0.9271], ["Si", "4i", 0.4842, 0, 0.6216]], "relaxed_in": "r²SCAN", "starting_structure": "a calculated one from the Open Quantum Materials Database"}, "ground_state": {"method": "r²SCAN", "program": "our DFT code", "energy_above_hull_meV_per_atom": 48, "magnetic_order": "antiferromagnetic"}, "notes_on_the_results": {"notes": ["The remaining notes are on the crystal's structure and ground state.", "Another structure of this formula, one built by analogy with a form of Nb₂NiSi₂, in space group Immm, lies 33 meV per atom below the crystal."]}, "run_times": {"this_property": ["Our DFT code, r²SCAN single point with Bader charges (20 atoms, 320 k-points, spin-polarised): 98 s on 16 vCPUs (AMD EPYC)."]}}